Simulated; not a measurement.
{"formula": "Rh6Cu5Sb", "space_group": "Cmmm", "property": "Bader charges", "method": {"name": "r²SCAN, with Bader's analysis of the density", "program": "our DFT code", "known_error": "In our tests on over 100 crystals, our DFT code's and VASP's mean charges of an element differed by 0.01 e in the median, and by about 0.3 e at most, in perchlorates, where our DFT code's match a calculation with all the electrons."}, "notes": ["Sites are numbered by element in the order of the structure's list, and are given only where an element's atoms differ by 0.05 e or more.", "A Bader charge is not an oxidation state: in a salt it's usually smaller, and in an alloy it also counts how the atoms share the space.", "Our own script averages the atoms' charges, and gives any maximum of the density on a bond between two like atoms of a non-metal or metalloid to those atoms.", "Electrons between the atoms, as in an electride, count as an atom's unless the density has a maximum there.", "The values leave out spin–orbit coupling.", "The remaining notes are on the crystal's structure and ground state.", "The magnetic orders were compared without spin–orbit coupling, which is strong on Rh, and can change which is lowest."], "caution": "The crystal's structure or ground state is in some doubt; see the notes after the results.", "values": {"mean_charges_e": {"Rh": -0.31, "Cu": 0.22, "Sb": 0.75}, "charges_of_unlike_sites_e": {"Rh1": -0.35, "Rh2": -0.28}, "mean_basin_volumes_Å3": {"Rh": 15.5, "Cu": 10.6, "Sb": 14.6}}, "structure": {"cell": {"a": 4.233, "b": 12.692, "c": 5.971}, "sites": [["Rh", "4k", 0, 0, 0.2481], ["Rh", "8n", 0, 0.3311, 0.2429], ["Cu", "2b", 0.5, 0, 0], ["Cu", "4i", 0, 0.1636, 0], ["Cu", "4j", 0, 0.1723, 0.5], ["Sb", "2c", 0.5, 0, 0.5]], "relaxed_in": "r²SCAN", "starting_structure": "a calculated one from the Alexandria database"}, "ground_state": {"method": "r²SCAN", "program": "our DFT code", "energy_above_hull_meV_per_atom": 80, "magnetic_order": "ferromagnetic"}, "notes_on_the_results": {"notes": ["The remaining notes are on the crystal's structure and ground state.", "DFT often gives a metal weak moments that the real one lacks, so this one's may not be real."]}, "run_times": {"this_property": ["Our DFT code, r²SCAN single point with Bader charges (12 atoms, 540 k-points, spin-polarised): 61 s on 16 vCPUs (Intel Xeon)."]}}